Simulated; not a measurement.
{"formula": "Li2O2", "space_group": "C2/m", "property": "point defect", "of": {"defect": "N on O's site"}, "method": {"name": "HSE06 supercell at one k-point, with the atoms held where r²SCAN left them after a search in PBEsol, and corrected for its size", "program": "VASP 6.6.1, with our DFT code for the band gap and the permittivities, and pydefect 0.10.1 for the correction"}, "notes": ["Charges from +1 to −1 were calculated, in a supercell of 96 atoms whose images lie 10.4 Å apart. There, at one mean-value k-point, away from Γ, VASP relaxed twelve defect structures with PBEsol, and then, with r²SCAN, the best at each charge that the defect held. A relaxation stops, often at its first step in the second functional, once it is predicted to gain under 4 meV more in the first or 8 meV in the second, and that gain is counted. One that runs out of steps may have up to 50 meV left. The size correction (after Kumagai and Oba) uses a static permittivity of 4.3 to 10.1 by axis.", "Only the nearest neighbours are listed, so longer bonds may be left out.", "The remaining notes are on the crystal's structure and ground state.", "The gap in r²SCAN is typically 20 to 30% too narrow, by our tests."], "caution": "Some of these results are doubtful; see the notes after them.", "structure": {"cell": {"a": 5.631, "b": 3.473, "c": 3.885, "beta": 112.48}, "sites": [["Li", "4i", 0.2167, 0, 0.2509], ["O", "4i", 0.1133, 0, 0.6837]], "relaxed_in": "r²SCAN", "starting_structure": "a calculated one from the Alexandria database"}, "values": {"host_band_gap_eV": 4.9, "stable_charges": [1, 0, -1], "transition_levels": [{"charges": "+1/0", "above_valence_band_eV": 1.29, "below_conduction_band_eV": 3.61}, {"charges": "0/-1", "above_valence_band_eV": 3.82, "below_conduction_band_eV": 1.09}]}, "ground_state": {"method": "r²SCAN", "program": "our DFT code", "energy_above_hull_meV_per_atom": 22, "magnetic_order": "none"}, "notes_on_the_results": {"notes": ["VASP then ran HSE06 on three of the defect's structures and on the perfect cell, with the atoms held. Those are the states that were stable in r²SCAN or might become so, and the hybrid hasn't tested any other charge. The valence-band top is the perfect cell's highest level, moved by r²SCAN's step from its k-point to the true top, and the gap of 4.9 eV is HSE06's by our DFT code.", "As the Fermi level rises through the gap, the defect's charge goes from +1 to 0, then −1. (+1/0) lies 1.29 eV above the valence-band top and 3.61 eV below the conduction-band bottom. (0/−1) lies 3.82 eV above the valence-band top and 1.09 eV below the conduction-band bottom.", "Counting from the valence-band top, the study from r²SCAN's energies, in the same gap, has (+1/0) at 1.28 eV; (0/−1) at 3.66 eV.", "At a charge of −1, it has 2 O at 1.46 to 1.52 Å, where O had 1 O at 1.51 Å, and one O atom has moved 1.9 Å towards the defect's site. At a charge of 0, with one unpaired electron and 58% of the atoms' spin on one N, it has 2 O at 1.33 to 1.39 Å, where O had 1 O at 1.51 Å, and lies 0.4 Å off the site, and one O atom has moved 2.1 Å towards the defect's site. At a charge of +1, it has 2 O at 1.26 to 1.29 Å, where O had 1 O at 1.51 Å, and lies 0.6 Å off the site, and one O atom has moved 2.2 Å towards the defect's site.", "At a charge of +1, HSE06 leaves a force of 1.8 eV/Å, net of any in the perfect cell, on an atom, so that state might gain up to some tenths of an eV by relaxing.", "In the study in r²SCAN, the last electron at a charge of −1 is bound hardly more deeply, if at all, than one that traps itself in the perfect crystal, which gains 2.15 eV with its self-interaction avoided. So it may belong or pass to the host, and that charge may not be stable. HSE06 often makes so wide a gap too narrow, by a few tenths of an eV or, in the widest, by over 2 eV, so levels may lie further from one edge or both than is given, and one just inside the true gap may be missed.", "The remaining notes are on the crystal's structure and ground state.", "The crystal lies 22 meV per atom above another structure of this formula, one from the Materials Project in space group P6_3/mmc."], "on_the_method": {"known_error": "Only two deep acceptors' levels were checked, which were 0.06 and 0.13 eV deeper than measured."}}, "run_times": {"this_property": ["Our DFT code, r²SCAN single point (4 atoms, 245 k-points): 5 s on 4 vCPUs (AMD EPYC).", "Our DFT code, HSE06 single point with band energies (4 atoms, 144 k-points, bands at 2 k-points): 8 s on 16 vCPUs (AMD EPYC).", "Our DFT code, r²SCAN single point with band energies (4 atoms, 567 k-points, bands at 4 k-points): 6 s on 4 vCPUs (AMD EPYC).", "Our DFT code, r²SCAN DFPT Γ-point phonons, permittivity and Born charges with their ground state (4 atoms, 245 k-points, further k-points of its own for the field's response): 15 s on 4 vCPUs (AMD EPYC).", "pydefect, finite-size charge corrections, 13 runs: 2 to 3 s each on 4 vCPUs, summing to 32 s.", "Its runs, timed or not, include those on the perfect crystal, and the semilocal search for the defect's structures."]}}